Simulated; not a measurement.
{"material": "amorphous Hf₂Y₂O₇ on AlGaAs₂", "family": "amorphous insulators on silicon, germanium and other cubic channels", "design": {"channel": "AlGaAs2", "host": "Hf", "guest": "Y", "share": 0.5, "nitrogen": 0}, "what": "band alignment of amorphous Hf₂Y₂O₇ and AlGaAs₂(001), as the mean of 10 stacks", "method": "A stack is periodic, with two abrupt interfaces on AlGaAs₂(001), and has no native oxide, interlayer, hydrogen or fixed charge. Both of the channel's faces end in Al and Ga. The insulator has just enough extra anions to take the electrons of the faces' cut bonds. The channel is an unstrained, ordered cell of eight atoms, and not a random alloy. The insulator was melted and quenched between the faces by the learned potential PET-MAD, with every mass set to 25 u, under restraints that keep the channel whole, its back bonds free of anions, the anions apart and the film unpolarised. Then r²SCAN relaxed it for up to about eight steps at one k-point, with the channel's inner planes held, and lined up the two sides by the potentials at their atoms. The insulator's edges are medians over 6 cells of the glass alone, which PET-MAD quenched and r²SCAN relaxed. They are from PBE0 with 1/ε∞ of exact exchange, in one snapshot of PET-MAD's zero-point and 300 K vibrations. The channel's edges are HSE06's at r²SCAN's lattice, with the valence edge raised as spin–orbit coupling raises r²SCAN's. The code is our DFT code, but for the channel's lattice and spin–orbit shift and the glass's ε∞, which are VASP's. The optical permittivity is from r²SCAN in VASP.", "check_against_measurements": {"summary": "This method failed its check, against internal photoemission from one group on 12 channels and photoemission from seven groups on silicon. Between channels, a change in the insulator's conduction edge over the channel's valence edge was 0.68 eV off (root mean square), where 0.5 was allowed and predicting no change gives 0.70. A change of insulator was 0.69 eV off for electrons, against 0.64, and 0.87 for holes, against 0.92. Without silica, both were about twice as far off as predicting no change. Against internal photoemission, the conduction edges of insulators other than silica lay 0.5 eV too low on silicon, on average, and 0.5 eV too high on germanium. Barriers for holes were 0.7 eV too high on average, and Al₂O₃'s and HfO₂'s on silicon 0.9 to 2.3 eV too high. Nine of the alloy channels weren't compared, SiGe among them. The channel's gap, which the barrier for electrons subtracts, is unchecked, as are the density, the permittivity and the bonds.", "properties": {}}, "caveats": ["The potential feels no long-range field, and it sets where the ions near the interface end up, and so the interface's dipole. Melting eight pairs again in r²SCAN moved their mean barriers by up to 0.7 eV, and the standard errors leave that out.", "A stack has a gap if r²SCAN gives it over 0.3 eV at its one k-point. The others are averaged in, and the mean is unsound if they are the majority.", "By our own rule, a cell is partly crystallised if its cations' strongest Bragg peak is over half a perfect crystal's. Glassy ones have 0.15 to 0.4 of it, and some lie between.", "The hybrid's gaps of these glasses can miss those of real films by about 2 eV either way. Silica's is 9.9 eV against a measured 8.9 (Afanas'ev and Stesmans, 2000)."], "percent_of_stacks_with_a_gap": 100.0, "channel_gap_ev": 1.736, "values": {"electron_barrier_ev": 1.375, "hole_barrier_ev": 3.074, "insulator_gap_ev": 6.184, "density_g_cm3": 7.044, "optical_permittivity": 3.93}, "standard_errors_of_sampling": {"electron_barrier_ev": 0.125, "hole_barrier_ev": 0.084, "insulator_gap_ev": 0.122, "density_g_cm3": 0.071, "optical_permittivity": 0.045}, "standard_deviation_between_stacks_ev": 0.237, "with_the_glass_edges_from": {"r2scan": {"electron_barrier_ev": 0.63, "hole_barrier_ev": 2.089}, "hse06": {"electron_barrier_ev": 0.956, "hole_barrier_ev": 2.796}, "dielectric_dependent_pbe0_at_rest": {"electron_barrier_ev": 1.324, "hole_barrier_ev": 3.211}}, "partly_crystallised_but_counted_with_the_rest": {"stacks": "0 of 10", "cells_of_the_glass": "0 of 6"}, "definitions": "The barrier for holes is the channel's valence edge less the insulator's, and that for electrons is the insulator's conduction edge less the channel's. By our own rule, the glass's valence edge passes over one filled level for every 20 anions, which in oxides usually puts it 0.2 to 0.7 eV under the highest, and with nitrogen can put it further. Its conduction edge passes over up to as many empty levels that are spread over fewer than ten atoms.", "run_times": ["r²SCAN and HSE06 on the channel's crystal in our DFT code (8 atoms): 41 s on 16 vCPUs (AMD EPYC).", "melt, quench and vibrations of the glass with PET-MAD, 6 runs (99 atoms): 831 to 927 s each on 4 vCPUs (Intel Xeon).", "r²SCAN relaxation of the glass in our DFT code, 6 runs (99 atoms): 112 to 301 s each on 16 vCPUs (AMD EPYC, Intel Xeon).", "levels of the glass in our DFT code, once with HSE06 and twice with dielectric-dependent PBE0, 6 runs (99 atoms): 342 to 863 s each on 16 vCPUs (AMD EPYC, Intel Xeon).", "melt and quench of the insulator on the channel with PET-MAD, 10 runs (221 atoms): 509 to 1,743 s each on 16 vCPUs (AMD EPYC, Intel Xeon).", "r²SCAN relaxation of the stack in our DFT code, 10 runs (221 atoms): 185 to 621 s each on 16 vCPUs (AMD EPYC, Intel Xeon)."]}